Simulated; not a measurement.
{"formula": "NbVW", "space_group": "Cmme", "property": "plasma frequency and Fermi velocity", "method": {"name": "r²SCAN", "program": "The DFT code and BoltzTraP2 26.3.1", "known_error": "In our tests on 28 metals, its plasma frequencies missed the measured ones by 13% in the median and were mostly too high, most of all in the magnets Fe and FeSn, at 1.7 and 2.6 times the measured."}, "notes": ["BoltzTraP2 interpolated the bands from 936 irreducible k-points. The sums over the Fermi surface are at 300 K, without spin–orbit coupling. The plasma frequency is Drude's, unscreened. All electrons are taken to have one mean free path λ, which isn't calculated. Correlations that make electrons heavier are left out."], "caution": "The crystal's structure or ground state is in some doubt; see the notes after the results.", "values": {"plasma_frequency_eV": 6.48, "rms_fermi_velocity_1e5_m_per_s": 5.3, "resistivity_times_mean_free_path_1e-16_ohm_m2": 6.8, "lowest_plasma_frequency_eV": 5.39, "highest_plasma_frequency_eV": 7.58, "resistivity_times_mean_free_path_along_best_axis_1e-16_ohm_m2": 4.99, "resistivity_times_mean_free_path_along_worst_axis_1e-16_ohm_m2": 10.5}, "structure": {"cell": {"a": 3.163, "b": 4.483, "c": 13.262}, "sites": [["Nb", "4g", 0, 0.25, 0.0937], ["V", "4g", 0, 0.25, 0.4264], ["W", "4g", 0, 0.25, 0.7307]], "relaxed_in": "r²SCAN", "starting_structure": "a calculated one from the Alexandria database"}, "ground_state": {"method": "r²SCAN", "program": "dft", "energy_above_hull_meV_per_atom": 62, "magnetic_order": "none"}, "notes_on_the_results": {"notes": ["The plasma frequency is 7.58 eV along a, 6.27 along b and 5.39 along c, with a root mean square of 6.48. On their own k-mesh, these sums have 0.90 states per eV and atom at the Fermi level.", "The resistivity times λ is 4.99 × 10⁻¹⁶ Ω m² along a, 6.86 along b and 10.5 along c, with a harmonic mean of 6.80.", "The remaining notes are on the crystal's structure and ground state.", "Another structure of this formula, one built by analogy with a form of NbVCr, in space group Imma, lies 49 meV per atom below the crystal."]}, "run_times": {"this_property": ["r²SCAN single point with band energies (6 atoms, 588 k-points, bands at 164 k-points): 34 s on 4 vCPUs (Intel Xeon).", "r²SCAN single point with band energies, 4 runs (6 atoms, 588 k-points): from 8 s (bands at 399 k-points) to 15 s (bands at 936 k-points) on 16 vCPUs (Intel Xeon), summing to 51 s.", "BoltzTraP2, band interpolation and Boltzmann transport, 3 runs (6 atoms, 8 bands): from 12 s (164 irreducible k-points) to 15 s (936 irreducible k-points) on 4 vCPUs (AMD EPYC), summing to 39 s.", "Together these used 18 vCPU-minutes."]}}